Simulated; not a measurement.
{"subject": "A step of wet etching: the Ge–O bond of Ge(OH)₃–OSiH₃, attacked in water by F⁻, with 4 further water molecules", "context": "The cluster is a free molecule that stands for one site of SiGe's oxide, with no lattice to hold it. The etchant is met in ammonium fluoride and buffered HF. Clusters and etchants are crossed systematically, so this needn't be a workable etch, and one step's rate isn't a film's etch rate.", "cluster_smiles": "[OH][Ge:1]([OH])([OH])[O:2][SiH3]", "etchant_smiles": "[F-:3]", "numbered_atoms": "1 is the centre, 2 leaves it, and 3 or an atom like it attacks. Protons on N, O, S and halogens are free to move, so the names are of the starting forms.", "total_charge": -1, "method": {"search": "A learned potential (OrbMol-v2), with a correction for the solvent that we fitted to DFT, searched at random for the complexes, intermediates and saddles, with protons passing directly or by way of the other molecules. It kept only paths on which the named etchant breaks the named bond, though a water may bind the centre too, and which leave the cluster's other bonds whole. So an attack by another of the molecules, on another bond or on a capping group may be faster. Most of that search ran on a quicker network that we taught to copy the potential, which then refined the lowest. All structures are closed shells, so no path by way of radicals, or of the solid's own electrons and holes, was searched.", "structures_and_vibrations": "B3LYP-D4 in PySCF, in a C-PCM continuum of water with SMD's radii (but at least 2 Å for metals), then converged the lowest candidates, followed each saddle downhill to both its ends by relaxations in short steps, and gave the vibrations, by differences of its forces. Its basis is def2-SVP on H to F, and def2-TZVP on heavier atoms without the main groups' f functions, with diffuse functions on N, chalcogens and halogens. Every structure, vibration and energy here is from DFT or beyond. ", "energies": "Final energies are single points by PySCF, in the def2-TZVPD basis with density fitting, in SMD's continuum of water at 25 °C, with SMD18's radii for Br and I and at least 2 Å for each metal. Elements past Kr have def2's scalar-relativistic core potentials, and there is no other relativity, no spin–orbit coupling and no counterpoise correction. The second continuum is C-PCM, with 1.2 times the van der Waals radii (1.32 Å for H, and at least 2.4 Å for metals) and no surface tensions. The values in a vacuum are on the same structures. There most ions with two or more negative charges don't bind their last electrons, which only the basis holds in. CCSD(T) is a composite estimate of its basis limit in a vacuum, with ωB97M-V's solvation energy added: Hartree–Fock in quadruple zeta, MP2's correlation extrapolated from triple and quadruple zeta (both by PySCF), and Psi4's DLPNO-CCSD(T) less its local MP2 in triple zeta, with its normal cut-offs, but for a tight one on pairs and looser ones on triples. The bases are jun-cc-pV(n+d)Z for H, B to F and Al to Cl, cc-pwCVnZ for the d block, and aug-cc-pwCVnZ less its highest diffuse shell for the heavier p block, with core potentials from Cu on. The d block's outer cores and the heavier p block's d shells are correlated, and other cores are frozen. On 14 small reactions of ours, the local approximation was 0.014 eV (0.6% of their mean size) from canonical CCSD(T) on average, and at most 0.04 eV (3%), and bound every complex a little too weakly.", "charges_and_bond_orders": "Charges, Wiberg's bond orders (both in intrinsic atomic orbitals) and frontier levels are ωB97M-V's in SMD. Atoms are numbered by their lines in that point's own structure, and angles are in degrees.", "free_energies": "A free energy adds to each method's energy the zero-point and thermal terms of a rigid rotor and harmonic oscillator, with Grimme's free-rotor entropy for soft modes, at 1 mol/L. Each state is the lowest arrangement that was found for it, with no symmetry number or entropy of conformers, so values are for one bond. Changes of conformer and of hydrogen bonds, the moves of protons away from an intermediate's centre or within the reactants' and products' complexes, and a metal's uptake of water are all taken to be fast.", "barriers_and_rates": "The barrier is the largest rise in free energy along the path, from the separate reactants, their complex, or any intermediate that is reached before that rise's top. B3LYP-D4, with estimated thermal terms, judges which minima off the path are so reached. But where such a minimum seemed deep enough to raise the barrier, and its way in lay within about 30 kJ/mol of that top, ωB97M-V at 25 °C settles it for all methods. Every method's barrier is along the path that is lowest by ωB97M-V, which needn't be its own lowest. Rates are Eyring's, with no tunnelling or recrossing. The continuum is that of pure water at 25 °C at every temperature, which is a rough stand-in for a hot or concentrated bath, and its own entropy is counted in the energy. Bringing molecules together costs a gas's entropy here, so a barrier from the separate reactants probably grows too fast with temperature, by roughly 15 kJ/mol in 100 K, and these rates give no reliable activation energy."}, "known_errors": "These calculations missed their check against measurements, in every method. On 31 measured rates of molecules in water, ωB97M-V's barriers are 13 kJ/mol (17%) off on average, which is over a hundredfold in rate. It orders 49 of 53 clearly different pairs of molecules' rates rightly, but its differences are about as far off as the measured ones are large. Against 19 etch rates of Si, Ge and their compounds, each taken as one site's barrier, it's 27 kJ/mol (30%) off, and orders only 16 of 21 clear pairs rightly, so it doesn't predict selectivities. Its 22 activation energies are 30 kJ/mol (51%) too low on average. No molecule tested an oxidation, fluoride's attack on Si, or any bond of Si or Ge but Si–O, and nothing tested HfO₂, ZrO₂, a low-k film or any III–V compound but AlN. In our own tests, three new searches in place of the one, with an earlier and less thorough way of following them up, moved 102 barriers by 4 kJ/mol (6%) on average, 13 of them by over 10, and by at most 26. Converging and vibrating the structures again in a triple-zeta basis on every atom moved 21 smaller cases' barriers by 1.2 kJ/mol (1.4%) on average, and by at most 4. The forces leave out the grid's response. Adding it, on a finer grid, moved 34 structures' free energies by 0.3 kJ/mol on average (0.4% of a typical barrier), and by at most 3.", "separate_reactants": {"about": "The zero of every level is the cluster alone at 1 mol/L, and the etchant together with its waters at 1 mol/L, each in the continuum. The etchant's waters are arranged as in a further search, for forms with fewer hydrogen bonds, whose softer vibrations lower the free energy. ", "cluster": {"centre": "Ge2", "centre's_charge": 1.8, "centre's_neighbours": [{"atoms": "Ge2–O5", "group": "O(Si), which leaves", "length_ang": 1.762, "bond_order": 0.74, "charge": -0.98, "hydrogen_bonds_accepted": 0}, {"atoms": "Ge2–O1", "group": "OH", "length_ang": 1.772, "bond_order": 0.78, "charge": -0.86, "hydrogen_bonds_accepted": 0, "angle_from_the_leaving_atom": 102}, {"atoms": "Ge2–O3", "group": "OH", "length_ang": 1.771, "bond_order": 0.78, "charge": -0.87, "hydrogen_bonds_accepted": 0, "angle_from_the_leaving_atom": 113}, {"atoms": "Ge2–O4", "group": "OH", "length_ang": 1.771, "bond_order": 0.78, "charge": -0.87, "hydrogen_bonds_accepted": 0, "angle_from_the_leaving_atom": 112}], "highest_filled_eV": -11.138, "lowest_empty_eV": 0.47, "imaginary_modes_counted_as_real_per_cm": ["2i"]}, "etchant_with_its_waters": {"molecules": "F⁻ + 4 H₂O", "highest_filled_eV": -11.175, "imaginary_modes_counted_as_real_per_cm": ["52i", "10i"]}}, "mechanism": "associative: the centre takes a new group, and the bond breaks afterwards", "lowest_path_found": [{"point": "the reactants' complex", "molecules": "GeSiH₆O₄ + F⁻ + 4 H₂O", "free_energy_at_25_C_kJ_per_mol": {"ωB97M-V": 26.7, "PBE0-D3(BJ)": 18.0, "r²SCAN-D4": 14.0, "LC-ωPBE-D3(BJ)": 31.1, "ωB97M-V in C-PCM": 10.7}, "energy_without_thermal_terms_by_ωB97M-V_kJ_per_mol": -62.1, "centre": "Ge2", "centre's_charge": 1.77, "centre's_neighbours": [{"atoms": "Ge2–O5", "group": "O(Si), which leaves", "length_ang": 1.77, "bond_order": 0.73, "charge": -0.98, "hydrogen_bonds_accepted": 0}, {"atoms": "Ge2–O1", "group": "OH", "length_ang": 1.767, "bond_order": 0.79, "charge": -0.91, "hydrogen_bonds_accepted": 0, "angle_from_the_leaving_atom": 104}, {"atoms": "Ge2–O3", "group": "OH", "length_ang": 1.774, "bond_order": 0.78, "charge": -0.9, "hydrogen_bonds_accepted": 0, "angle_from_the_leaving_atom": 106}, {"atoms": "Ge2–O4", "group": "OH", "length_ang": 1.768, "bond_order": 0.79, "charge": -0.91, "hydrogen_bonds_accepted": 0, "angle_from_the_leaving_atom": 107}], "imaginary_modes_counted_as_real_per_cm": ["2i"]}, {"point": "saddle 1", "what": "Between the two ends of its descents, Ge2–F7 forms.", "unstable_mode_per_cm": "106i", "that_mode_mostly_changes": ["Ge2–F7"], "free_energy_at_25_C_kJ_per_mol": {"ωB97M-V": 39.7, "PBE0-D3(BJ)": 40.4, "r²SCAN-D4": 29.5, "LC-ωPBE-D3(BJ)": 50.3, "ωB97M-V in C-PCM": 22.6}, "energy_without_thermal_terms_by_ωB97M-V_kJ_per_mol": -51.8, "centre": "Ge2", "centre's_charge": 1.74, "centre's_neighbours": [{"atoms": "Ge2–O5", "group": "O(Si), which leaves", "length_ang": 1.796, "bond_order": 0.68, "charge": -1.0, "hydrogen_bonds_accepted": 0}, {"atoms": "Ge2–O1", "group": "OH", "length_ang": 1.769, "bond_order": 0.79, "charge": -0.9, "hydrogen_bonds_accepted": 0, "angle_from_the_leaving_atom": 101}, {"atoms": "Ge2–O3", "group": "OH", "length_ang": 1.778, "bond_order": 0.77, "charge": -0.89, "hydrogen_bonds_accepted": 0, "angle_from_the_leaving_atom": 100}, {"atoms": "Ge2–O4", "group": "OH", "length_ang": 1.783, "bond_order": 0.76, "charge": -0.89, "hydrogen_bonds_accepted": 0, "angle_from_the_leaving_atom": 97}, {"atoms": "Ge2–F7", "group": "F", "length_ang": 2.5, "bond_order": 0.14, "charge": -0.67, "hydrogen_bonds_accepted": 2, "angle_from_the_leaving_atom": 169}]}, {"point": "intermediate 1", "what": "an adduct", "molecules": "GeSiH₆O₄F⁻ + 4 H₂O", "free_energy_at_25_C_kJ_per_mol": {"ωB97M-V": 13.0, "PBE0-D3(BJ)": 18.3, "r²SCAN-D4": 5.0, "LC-ωPBE-D3(BJ)": 25.5, "ωB97M-V in C-PCM": 1.3}, "energy_without_thermal_terms_by_ωB97M-V_kJ_per_mol": -85.3, "centre": "Ge2", "centre's_charge": 1.75, "centre's_neighbours": [{"atoms": "Ge2–O5", "group": "O(Si), which leaves", "length_ang": 1.864, "bond_order": 0.57, "charge": -0.99, "hydrogen_bonds_accepted": 1}, {"atoms": "Ge2–O1", "group": "OH", "length_ang": 1.809, "bond_order": 0.7, "charge": -0.85, "hydrogen_bonds_accepted": 1, "angle_from_the_leaving_atom": 93}, {"atoms": "Ge2–O3", "group": "OH", "length_ang": 1.801, "bond_order": 0.73, "charge": -0.87, "hydrogen_bonds_accepted": 0, "angle_from_the_leaving_atom": 92}, {"atoms": "Ge2–O4", "group": "OH", "length_ang": 1.811, "bond_order": 0.7, "charge": -0.85, "hydrogen_bonds_accepted": 1, "angle_from_the_leaving_atom": 92}, {"atoms": "Ge2–F7", "group": "F", "length_ang": 1.909, "bond_order": 0.43, "charge": -0.62, "hydrogen_bonds_accepted": 1, "angle_from_the_leaving_atom": 179}]}, {"point": "saddle 2", "what": "Between the two ends of its descents, Ge2–O5 breaks.", "unstable_mode_per_cm": "92i", "that_mode_mostly_changes": ["Ge2–O5"], "free_energy_at_25_C_kJ_per_mol": {"ωB97M-V": 71.4, "PBE0-D3(BJ)": 67.8, "r²SCAN-D4": 55.7, "LC-ωPBE-D3(BJ)": 80.4, "ωB97M-V in C-PCM": 56.0}, "energy_without_thermal_terms_by_ωB97M-V_kJ_per_mol": -21.8, "centre": "Ge2", "centre's_charge": 1.8, "centre's_neighbours": [{"atoms": "Ge2–O5", "group": "O(Si), which leaves", "length_ang": 2.724, "bond_order": 0.1, "charge": -1.04, "hydrogen_bonds_accepted": 3}, {"atoms": "Ge2–O1", "group": "OH", "length_ang": 1.759, "bond_order": 0.81, "charge": -0.89, "hydrogen_bonds_accepted": 0, "angle_from_the_leaving_atom": 84}, {"atoms": "Ge2–O3", "group": "OH", "length_ang": 1.772, "bond_order": 0.78, "charge": -0.88, "hydrogen_bonds_accepted": 0, "angle_from_the_leaving_atom": 69}, {"atoms": "Ge2–O4", "group": "OH", "length_ang": 1.758, "bond_order": 0.81, "charge": -0.89, "hydrogen_bonds_accepted": 0, "angle_from_the_leaving_atom": 87}, {"atoms": "Ge2–F7", "group": "F", "length_ang": 1.789, "bond_order": 0.57, "charge": -0.61, "hydrogen_bonds_accepted": 0, "angle_from_the_leaving_atom": 166}]}, {"point": "the products' complex", "molecules": "GeH₄O₄F⁻ + SiH₄O + 3 H₂O", "free_energy_at_25_C_kJ_per_mol": {"ωB97M-V": 24.4, "PBE0-D3(BJ)": 27.2, "r²SCAN-D4": 14.0, "LC-ωPBE-D3(BJ)": 34.7, "ωB97M-V in C-PCM": 16.4}, "energy_without_thermal_terms_by_ωB97M-V_kJ_per_mol": -70.5, "centre": "Ge2", "centre's_charge": 1.75, "centre's_neighbours": [{"atoms": "Ge2–O5", "group": "OH(Si), which leaves", "length_ang": 4.327, "bond_order": 0, "charge": -0.92, "hydrogen_bonds_accepted": 1}, {"atoms": "Ge2–O1", "group": "OH", "length_ang": 1.819, "bond_order": 0.68, "charge": -0.85, "hydrogen_bonds_accepted": 1}, {"atoms": "Ge2–O3", "group": "OH", "length_ang": 1.805, "bond_order": 0.72, "charge": -0.89, "hydrogen_bonds_accepted": 0}, {"atoms": "Ge2–O4", "group": "OH", "length_ang": 1.801, "bond_order": 0.72, "charge": -0.88, "hydrogen_bonds_accepted": 0}, {"atoms": "Ge2–F7", "group": "F", "length_ang": 1.933, "bond_order": 0.42, "charge": -0.64, "hydrogen_bonds_accepted": 1}, {"atoms": "Ge2–O10", "group": "OH", "length_ang": 1.855, "bond_order": 0.61, "charge": -0.88, "hydrogen_bonds_accepted": 1}]}], "barrier": {"at_25_C_kJ_per_mol": {"ωB97M-V": 71.4, "PBE0-D3(BJ)": 67.8, "r²SCAN-D4": 55.7, "LC-ωPBE-D3(BJ)": 80.4, "ωB97M-V in C-PCM": 56.0}, "range_over_the_methods_kJ_per_mol": 24.7, "that_range_as_percent_of_ωB97M-V's_barrier": 35, "by_ωB97M-V_it_runs": "from the separate reactants to saddle 2", "its_parts_by_ωB97M-V_kJ_per_mol": {"energy_in_a_vacuum": -94.1, "the_continuum": 72.4, "zero_point_energy": 18.0, "thermal_enthalpy": -10.8, "minus_T_times_entropy": 86.0}, "the_same_rise_by_the_structures'_B3LYP-D4_kJ_per_mol": 68.3}, "rates": [{"celsius": 25, "barrier_by_ωB97M-V_kJ_per_mol": 71.4, "log10_of_the_rate_per_second_with_1_mol_per_L_of_etchant": {"ωB97M-V": 0.3, "PBE0-D3(BJ)": 0.9, "r²SCAN-D4": 3.0, "LC-ωPBE-D3(BJ)": -1.3, "ωB97M-V in C-PCM": 3.0}, "log10_of_the_dilute_rate_constant_from_the_separate_reactants_by_ωB97M-V_L_per_mol_s": 0.3}, {"celsius": 80, "barrier_by_ωB97M-V_kJ_per_mol": 86.2, "log10_of_the_rate_per_second_with_1_mol_per_L_of_etchant": {"ωB97M-V": 0.1, "PBE0-D3(BJ)": 0.6, "r²SCAN-D4": 2.4, "LC-ωPBE-D3(BJ)": -1.2, "ωB97M-V in C-PCM": 2.4}}], "net_reaction": {"about": "That bond's reaction with the neutral reagent, between separate molecules in the continuum with no explicit water, each at 1 mol/L but for water, which is pure. Against eight measured equilibria, ωB97M-V's net reactions are 28 kJ/mol (109%) too favourable for the four in which HF replaces a borate's OH, and 6 (47%) off on average for the rest. Against the NBS tables (Wagman et al., J. Phys. Chem. Ref. Data 11, Suppl. 2, 1982), ωB97M-V in SMD hydrates a lone HF 14 kJ/mol (43%) too weakly, and a water 4 kJ/mol (16%) too strongly, which by itself makes the side with HF too high.", "smiles": "F + [OH][Ge]([OH])([OH])[O][SiH3] >> O[SiH3] + [OH][Ge]([OH])([OH])[F]", "free_energy_at_25_C_kJ_per_mol": {"ωB97M-V": -21.6, "PBE0-D3(BJ)": -20.3, "r²SCAN-D4": -24.2, "LC-ωPBE-D3(BJ)": -19.8, "CCSD(T)": -17.1, "ωB97M-V in C-PCM": -17.2}, "energy_without_thermal_terms_by_ωB97M-V_kJ_per_mol": -16.5}, "other_saddles_or_held_points": {"about": "These are the structures' own B3LYP-D4 energies, with no thermal terms, above the reactants' complex. None is on the paths above.", "list": [{"between": ["intermediate 1", "an adduct"], "is_a_saddle": true, "energy_kJ_per_mol": 34.2, "changing_bonds_ang": ["Ge–O 2.77"]}, {"between": ["the products' complex", "an adduct"], "is_a_saddle": true, "energy_kJ_per_mol": 56.1, "changing_bonds_ang": ["Ge–O 2.44"]}, {"between": ["intermediate 1", "an adduct"], "is_a_saddle": true, "energy_kJ_per_mol": 64.8, "changing_bonds_ang": ["O–H 1.35", "O–H 1.11", "O–H 1.10", "O–H 1.34"]}, {"between": ["the products' complex", "an adduct"], "is_a_saddle": true, "energy_kJ_per_mol": 65.7, "changing_bonds_ang": ["Ge–O 2.87"]}, {"between": ["an adduct", "an adduct"], "is_a_saddle": true, "energy_kJ_per_mol": 66.3, "changing_bonds_ang": ["O–H 1.21", "O–H 1.20"]}, {"between": ["an adduct", "an adduct"], "is_a_saddle": true, "energy_kJ_per_mol": 68.3, "changing_bonds_ang": ["O–H 1.26", "O–H 1.02", "O–H 1.16", "O–H 1.58"]}, {"between": ["the products' complex", "an adduct"], "is_a_saddle": true, "energy_kJ_per_mol": 70.5, "changing_bonds_ang": ["Ge–O 2.05", "O–H 1.24", "O–H 1.18"]}]}, "starts_in_the_search": 9049, "series": ["Ge–OSiH₃, with OH or F on the centre, in which what changes is the number of F groups on the centre", "Ge(OH)₃–OSiH₃ with each etchant"], "structures_ang": {"the separate cluster": ["O 1.865 -1.162 -1.121", "Ge 0.266 -0.451 -0.840", "O -0.191 0.815 -1.991", "O -1.086 -1.580 -1.021", "O 0.420 0.152 0.808", "Si -0.483 0.978 1.921", "H 1.944 -1.561 -2.004", "H 0.478 1.516 -2.065", "H -0.996 -2.368 -0.460", "H -0.630 2.396 1.510", "H 0.240 0.899 3.210", "H -1.827 0.366 2.054"], "the reactants' complex": ["O -2.063 0.337 -0.536", "Ge -0.591 1.310 -0.433", "O 0.594 0.880 -1.680", "O 0.113 1.383 1.188", "O -1.148 2.945 -0.819", "Si -0.898 4.466 -0.231", "F 1.566 -0.655 1.731", "O 0.411 -2.960 -1.814", "O -0.310 -2.334 2.323", "O -1.640 -2.259 -0.088", "O 2.121 -1.147 -0.706", "H -1.889 -0.637 -0.375", "H 1.196 0.149 -1.377", "H -0.824 -1.940 3.043", "H -1.437 4.593 1.146", "H -1.607 5.405 -1.130", "H 0.550 4.791 -0.211", "H 1.109 -2.378 -1.426", "H 3.079 -1.131 -0.851", "H 0.427 -1.684 2.141", "H -0.942 -2.557 -0.720", "H 0.722 -3.865 -1.663", "H -1.206 -2.308 0.799", "H 0.690 0.587 1.410", "H 1.975 -0.991 0.279"], "saddle 1": ["O -1.684 0.566 0.184", "Ge -0.264 1.578 0.482", "O 1.081 1.416 -0.670", "O 0.119 1.968 2.180", "O -0.894 3.192 0.011", "Si -1.049 4.021 -1.396", "F 0.714 -0.467 1.536", "O 0.548 -2.762 -1.889", "O -0.701 -2.479 2.335", "O -1.612 -2.107 -0.261", "O 2.171 -1.146 -0.417", "H -1.527 -0.405 0.037", "H 1.532 0.542 -0.651", "H -0.099 -3.218 2.506", "H -1.499 3.135 -2.501", "H 0.238 4.649 -1.792", "H -2.058 5.090 -1.189", "H 1.232 -2.255 -1.386", "H 3.106 -1.264 -0.195", "H -0.113 -1.709 2.094", "H -0.872 -2.374 -0.856", "H 0.799 -3.693 -1.791", "H -1.339 -2.414 0.634", "H 0.486 1.140 2.546", "H 1.683 -1.003 0.448"], "intermediate 1": ["O -0.495 0.885 1.299", "Ge -0.678 0.724 -0.494", "O -1.965 1.625 -1.373", "O 0.572 -0.207 -1.415", "O -1.757 -0.787 -0.334", "Si -3.170 -1.215 -1.042", "F 0.435 2.268 -0.639", "O -0.503 -2.663 1.319", "O 2.034 -1.757 0.451", "O 2.161 0.501 2.094", "O 3.005 2.355 0.166", "H -1.022 0.192 1.729", "H -1.648 2.510 -1.612", "H 1.268 0.397 -1.720", "H -3.100 -1.140 -2.525", "H -4.304 -0.369 -0.586", "H -3.456 -2.621 -0.656", "H -1.009 -2.032 0.762", "H 0.430 -2.443 1.100", "H 2.187 -1.023 1.093", "H 1.571 -1.303 -0.287", "H 2.601 1.138 1.486", "H 1.206 0.651 1.911", "H 3.548 1.962 -0.534", "H 2.089 2.353 -0.194"], "saddle 2": ["O 1.437 0.830 2.051", "Ge -0.232 1.191 1.628", "O -1.495 0.009 2.016", "O -0.395 2.118 0.142", "O -0.033 -1.024 0.055", "Si 0.854 -2.291 0.530", "F -0.631 2.381 2.902", "O 1.206 0.268 -1.908", "O -2.140 -1.170 -1.493", "O 3.076 1.014 -0.083", "O -2.573 1.492 -1.291", "H 2.046 0.879 1.261", "H -1.326 -0.701 1.356", "H -2.808 -1.711 -1.046", "H 0.709 -2.573 1.991", "H 0.464 -3.549 -0.180", "H 2.313 -2.101 0.274", "H 1.504 -0.409 -2.533", "H -2.506 0.504 -1.378", "H -1.335 -1.184 -0.886", "H 3.306 1.945 -0.225", "H 0.692 -0.229 -1.204", "H 2.463 0.782 -0.830", "H -1.218 1.884 -0.374", "H -3.378 1.647 -0.774"], "the products' complex": ["O 1.416 1.151 -1.170", "Ge -0.324 0.992 -1.675", "O -0.820 1.778 -3.223", "O -1.455 -0.066 -0.756", "O 0.777 -1.793 1.448", "Si -0.731 -2.147 2.023", "F 0.204 -0.559 -2.701", "O 1.396 -2.528 -1.196", "O -0.714 2.102 2.043", "O -0.869 2.428 -0.636", "O 1.615 0.695 1.542", "H 1.954 0.484 -1.627", "H -0.606 1.193 -3.967", "H -1.385 -0.978 -1.075", "H -1.417 -0.916 2.489", "H -1.529 -2.790 0.950", "H -0.622 -3.099 3.158", "H 0.967 -1.844 -1.750", "H 1.184 -2.266 -0.274", "H -1.374 1.434 2.285", "H 0.828 1.206 1.849", "H -0.827 2.230 1.063", "H -0.414 3.246 -0.888", "H 1.107 -0.841 1.515", "H 1.639 0.886 0.573"]}, "run_times": ["search by a learned potential (OrbMol-v2) plus a model of solvation (25 atoms): 547 s on 32 vCPUs (AMD EPYC).", "convergence of saddles, with the descents to their ends, by B3LYP-D4 in C-PCM water, in PySCF, 9 runs (25 atoms): 350 to 622 s each on 8 vCPUs (AMD EPYC, Intel Xeon).", "relaxation of the lowest candidates by B3LYP-D4 in C-PCM water, in PySCF, 4 runs (25 atoms): 49 to 606 s each on 8 vCPUs (AMD EPYC, Intel Xeon).", "vibrations by B3LYP-D4 in C-PCM water, in PySCF, 5 runs (25 atoms): 566 to 921 s each on 16 vCPUs (AMD EPYC, Intel Xeon).", "def2-TZVPD single points in PySCF, in four functionals in SMD water, and in ωB97M-V also in C-PCM and a vacuum, 16 runs (2 to 25 atoms): 11 to 1,163 s each on 4 vCPUs (AMD EPYC, Intel Xeon).", "search by a learned potential (OrbMol-v2) plus a model of solvation, 2 runs (12 to 13 atoms): 72 to 417 s each on 16 vCPUs (AMD EPYC).", "relaxation of the lowest candidates by B3LYP-D4 in C-PCM water, in PySCF, 5 runs (2 to 13 atoms): 12 to 307 s each on 4 vCPUs (AMD EPYC, Intel Xeon).", "vibrations by B3LYP-D4 in C-PCM water, in PySCF, 5 runs (2 to 13 atoms): 7 to 275 s each on 4 vCPUs (AMD EPYC).", "search by a learned potential (OrbMol-v2) plus a model of solvation, 3 runs (2 to 8 atoms): 11 to 182 s each on 4 vCPUs (AMD EPYC)."]}